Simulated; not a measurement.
{"defect": "interstitial O", "place": "1.2 Å into the amorphous SiO₂ from interface 1, orthorhombic HfO₂(100) under amorphous SiO₂", "stack": "orthorhombic HfO₂(100) on amorphous SiO₂", "series": ["interstitial O in a stack of orthorhombic HfO₂(100) on amorphous SiO₂, by its depth at interface 1, orthorhombic HfO₂(100) under amorphous SiO₂"], "model": "The clean cell has 261 atoms and is 11.3 × 11.3 Å in the plane. It repeats 13 Å of orthorhombic HfO₂ and 13 Å of amorphous SiO₂, with no vacuum. The periodic stack has 13 Å of orthorhombic HfO₂(100), at its own lattice, and 13 Å of amorphous SiO₂, with two abrupt interfaces and no hydrogen. The crystal's longest axis is normal to the interfaces, so it is polarised along them, and not across them. The glass was melted and quenched between the crystal's faces, with springs to keep the crystal whole, on the learned potential NEP89, and then annealed on the learned potential PET-MAD, while a restraint kept the layers from polarising along the normal. This one was chosen from 8 that r²SCAN relaxed, by their energies, gaps, built-in fields and odd coordinations. r²SCAN aged it by keeping whichever of 210 local disturbances lowered it, and relaxed its atoms and its period. It is one model of many possible local structures.", "method": "Plane-wave PAW DFT in our DFT code, with waves that fade out about a cutoff of 510 eV and end at 561, the one k-point (¼, ¼, ¼) and 0.01 eV of Gaussian smearing. The meta-GGA r²SCAN and the screened hybrid HSE06 each relaxed all the atoms, at a fixed lattice. The learned potential PET-MAD, which knows no charge, relaxed 76 starts near this site and proposed 32 forms. Rough neutral single points, and then the relaxed states' orbitals, suggested which charges could be stable with the Fermi level between about -0.5 and 6.9 eV on HSE06's scale below. No charge past ±4 was tried, nor past ±2 in a cell that differs from the clean one only by an O atom or an added H. r²SCAN relaxed the likeliest forms, and some that were built by rule, with the charge +2, +1, 0, −1 or −2. In each charge that it held, it also relaxed any new form among the lowest two that another learned potential found from those forms and 32 or more distortions. That search had two rounds, whose starts and forms are counted together, repeats included. The second had more and other distortions, and handed up to twice as many forms to r²SCAN. HSE06 relaxed the lowest of them and further starts, with the charge +2, +1, 0, −1 or −2. Each charge's lowest state was then solved again, in every functional, with a free spin and a search for lower electronic states. A charge counts only if it stays at the defect. Its periodic images are removed by this study's own solution of Komsa and Pasquarello's model, with a Gaussian charge and a fitted dipole between layers of calculated permittivity, lined up at the far atoms. As a check, HSE06 relaxed each state again in a cell of twice the area, without that search. A layer's band edges are calculated apart, in the same functional on a k-mesh, and lined up by the potential at its inner atoms. They are the bulk material's, and lack a thin layer's confinement, though a monolayer's are those of the lone sheet. A crystal's have r²SCAN's shift from spin–orbit coupling, which nothing else has, and a glass's lie in the tails of its bands. No energy has vibrations or temperature.", "known_errors": "Against 10 measured levels of dangling bonds at Si and SiC under SiO₂, HSE06 was 0.58 eV off on average (28% of the gap). That failed our check, as it did no better between like cases than predicting no change. On Si its +1/0 levels were on average 0.31 eV too low (28%), and its 0/−1 levels 0.13 eV too high (12%). On SiC those of a C adatom over a second-layer C, which may not be the measured centre, were 2.01 eV too high (62%). Against 46 measured levels of main-group defects in bulk crystals, placed in the middle of such stacks' channels, HSE06 gave a value for 43, and was 0.13 eV off on average (7% of the gap). That missed our marks, but beat predicting no change between like cases. Against 24 measured levels of transition metals placed likewise, HSE06 was 0.18 eV off on average (13% of the gap). That passed our check. Against 9 measured levels in insulators, which are less surely assigned, HSE06 gave a value for 7, and was 0.54 eV off on average (8% of the insulator's calculated gap), mostly too low. That missed our marks, but beat predicting no change between like cases. Against 36 measured valence offsets at insulators, HSE06 was 0.73 eV off on average (36% of their size), mostly too low. That missed our marks, but beat predicting no change between like cases. HSE06's isotropic hyperfine couplings were a median of 22% from 9 measured ones. That missed our marks, but beat predicting no change between like cases. This stack's HSE06 barrier for holes from orthorhombic HfO₂ into amorphous SiO₂, as a mean over its interfaces, is 0.52 eV (52%) under the median of 2 laboratories' measurements. A 4×4 k-mesh moved r²SCAN's formation energies of seven defects by up to 0.03 eV (about 1%) in a stack on Si that is 12 Å wide, and a Si vacancy's by 0.18 eV (about 5%) in one of 11 Å. The search for forms had one round unless the method says two, and it can miss a lower one, above all in a glass. After one round, a harder search put some charge over 0.1 eV lower in r²SCAN in 18 of 70 random defects, by 0.55 eV on average (19% of those formation energies) and up to 1.3. After two, a third round did so in 8 of 50 others, by 0.47 eV on average (23% of those formation energies) and up to 1.0. A state with fewer than two unpaired electrons had our DFT code's light search for lower electronic states, and its standard one lowered none of 180 such states. In 139 defects, VASP's r²SCAN levels on the same structures differed by 0.02 eV on average (0.8% of the first layer's HSE06 gap).", "notes": ["In HSE06 these atoms have left their sites in the clean stack, by up to 2.4 Å: in charge +2 and +1, O147. The energies and levels of such a charge include that rearrangement.", "In charge +2 the atoms ended in different forms in HSE06 and r²SCAN, so part of their difference is one of structure.", "In HSE06's charge +2 and +1 the added atom has pushed one of the stack's own over 2 Å away. The place given is the added atom's, and the trap may lie several Å from it.", "In HSE06's charge −2 the atoms that have moved or rebonded reach nearly or right across the cell, so that form may need its own periodic images. ", "The defect may have further levels in its own layer's wider gap, since a charge whose orbital lies in the bands of orthorhombic HfO₂ can't be kept on it here.", "In charge +2 it lies 2.6 Å into the amorphous SiO₂ from interface 1, orthorhombic HfO₂(100) under amorphous SiO₂.", "In charge +1 it lies 3.4 Å into the amorphous SiO₂ from interface 1, orthorhombic HfO₂(100) under amorphous SiO₂."], "conventions": "Edges, levels and orbitals count from each functional's own valence edge of orthorhombic HfO₂, where that layer comes nearest to the defect. A formation energy has the Fermi level there, and exchanges atoms with O₂ molecules. Atoms keep their numbers in the clean stack. The near atoms' places count from the defect's centre, with z across the layers. Each is at its periodic image nearest that, so a bond may cross the cell's edge. An IAO charge is an atom's charge in our DFT code's intrinsic atomic orbitals. A distortion includes any shift of whole layers against each other, which so small a cell can exaggerate.", "band_edges_eV": {"HSE06": {"orthorhombic HfO₂": {"valence": 0.0, "conduction": 6.03}, "amorphous SiO₂": {"valence": -0.54, "conduction": 6.93}}, "HISS": {"orthorhombic HfO₂": {"valence": 0.0, "conduction": 6.91}, "amorphous SiO₂": {"valence": -0.58, "conduction": 7.96}}, "TASK": {"orthorhombic HfO₂": {"valence": 0.0, "conduction": 5.81}, "amorphous SiO₂": {"valence": -0.53, "conduction": 7.96}}, "r²SCAN": {"orthorhombic HfO₂": {"valence": 0.0, "conduction": 4.89}, "amorphous SiO₂": {"valence": -0.47, "conduction": 5.89}}, "G₀W₀ from HSE06, in the bulk crystal, on HSE06's scale, with no like correction to the defect's levels": {"known_error": "G₀W₀'s edges aren't shown to be better than the hybrids'. It has no vertex terms or vibrations, its gap of Si is 1.41 eV, or 26% over the 1.12 measured at room temperature, and a start from r²SCAN made seven crystals' gaps 6 to 15% narrower.", "orthorhombic HfO₂": {"valence": -0.82, "conduction": 6.08}}}, "lowest held charges as the Fermi level rises through the gap of orthorhombic HfO₂": {"HSE06": ["+2", "+1", "0", "−2"], "HISS": ["+2", "+1", "0", "−2"], "TASK": ["+1", "0", "−1", "−2"], "r²SCAN": ["+1", "0", "−2"]}, "charge_transition_levels": [{"charges": "+2/+1", "eV": {"HSE06": 0.77, "HISS": 1.21, "TASK": -0.19, "r²SCAN": -0.23}, "against orthorhombic HfO₂": {"in the gap": ["HSE06", "HISS"], "under the valence edge": ["TASK", "r²SCAN"]}, "in_HSE06": {"both_charges_can_be_the_lowest": true, "mass_weighted_distortion_angstrom_root_u": 9.1, "note": "The two charges differ in their bonds, so the distortion and any relaxation energy include that rebonding, which may have a barrier.", "from the edges of orthorhombic HfO₂, eV": {"over_valence": 0.77, "under_conduction": 5.26}, "from the edges of amorphous SiO₂, eV": {"over_valence": 1.31, "under_conduction": 6.16}, "eV in a cell of twice the area": 0.72}}, {"charges": "+1/0", "eV": {"HSE06": 1.79, "HISS": 2.31, "TASK": 1.58, "r²SCAN": 0.91}, "against orthorhombic HfO₂": {"in the gap": ["HSE06", "HISS", "TASK", "r²SCAN"]}, "in_HSE06": {"both_charges_can_be_the_lowest": true, "mass_weighted_distortion_angstrom_root_u": 16.6, "note": "The two charges differ in their bonds, so the distortion and any relaxation energy include that rebonding, which may have a barrier.", "from the edges of orthorhombic HfO₂, eV": {"over_valence": 1.79, "under_conduction": 4.25}, "from the edges of amorphous SiO₂, eV": {"over_valence": 2.33, "under_conduction": 5.15}, "at the fixed atoms of charge +1": {"vertical_level_eV": 5.56, "relaxation_energy_eV": 3.77}, "eV in a cell of twice the area": 1.7}}, {"charges": "0/−1", "eV": {"HSE06": 2.74, "HISS": 3.27, "TASK": 1.8, "r²SCAN": 1.83}, "against orthorhombic HfO₂": {"in the gap": ["HSE06", "HISS", "TASK", "r²SCAN"]}, "in_HSE06": {"both_charges_can_be_the_lowest": false, "mass_weighted_distortion_angstrom_root_u": 12.1, "note": "The two charges differ in their bonds, so the distortion and any relaxation energy include that rebonding, which may have a barrier.", "from the edges of orthorhombic HfO₂, eV": {"over_valence": 2.74, "under_conduction": 3.29}, "from the edges of amorphous SiO₂, eV": {"over_valence": 3.28, "under_conduction": 4.2}, "at the fixed atoms of charge −1": {"vertical_level_eV": 0.28, "relaxation_energy_eV": 2.46}, "eV in a cell of twice the area": 2.81}}, {"charges": "0/−2", "eV": {"HSE06": 2.49, "HISS": 3.1, "TASK": 1.98, "r²SCAN": 1.67}, "against orthorhombic HfO₂": {"in the gap": ["HSE06", "HISS", "TASK", "r²SCAN"]}, "in_HSE06": {"both_charges_can_be_the_lowest": true, "mass_weighted_distortion_angstrom_root_u": 20.3, "note": "The two charges differ in their bonds, so the distortion and any relaxation energy include that rebonding, which may have a barrier.", "from the edges of orthorhombic HfO₂, eV": {"over_valence": 2.49, "under_conduction": 3.54}, "from the edges of amorphous SiO₂, eV": {"over_valence": 3.03, "under_conduction": 4.44}}}, {"charges": "−1/−2", "eV": {"HSE06": 2.25, "HISS": 2.94, "TASK": 2.16, "r²SCAN": 1.5}, "against orthorhombic HfO₂": {"in the gap": ["HSE06", "HISS", "TASK", "r²SCAN"]}, "in_HSE06": {"both_charges_can_be_the_lowest": false, "mass_weighted_distortion_angstrom_root_u": 21.0, "note": "The two charges differ in their bonds, so the distortion and any relaxation energy include that rebonding, which may have a barrier.", "from the edges of orthorhombic HfO₂, eV": {"over_valence": 2.25, "under_conduction": 3.78}, "from the edges of amorphous SiO₂, eV": {"over_valence": 2.79, "under_conduction": 4.68}, "at the fixed atoms of charge −1": {"vertical_level_eV": 5.66, "relaxation_energy_eV": 3.41}, "at the fixed atoms of charge −2": {"vertical_level_eV": 0.37, "relaxation_energy_eV": 1.88}}}], "U = E(q+1) + E(q−1) − 2E(q), in eV, by q": {"+1": {"HSE06": 1.02, "HISS": 1.1, "TASK": 1.78, "r²SCAN": 1.14}, "0": {"HSE06": 0.95, "HISS": 0.96, "TASK": 0.22, "r²SCAN": 0.93}, "−1": {"HSE06": -0.49, "HISS": -0.33, "TASK": 0.36, "r²SCAN": -0.33}}, "charge_states": [{"charge": "+2", "formation_energy_eV": {"HSE06": -1.61, "HISS": -2.61, "r²SCAN": 0.15}, "in_HSE06": {"net_spin_moment_mu_B": 0, "atoms": [{"atom": "O262", "bonds_angstrom": {"O205": 1.398, "O239": 1.456}, "bond_angles_degrees": [108.7], "iao_charge": 0.01}, {"atom": "Hf43", "bonds_angstrom": {"O105": 2.048, "O196": 2.052, "O147": 2.057, "O94": 2.076, "O128": 2.088, "O115": 2.089}, "iao_charge": 1.55, "iao_charge_in_the_clean_stack": 1.52}, {"atom": "O205", "bonds_angstrom": {"O262": 1.398, "Si187": 1.665}, "bond_angles_degrees": [109.9], "iao_charge": -0.43, "iao_charge_in_the_clean_stack": -0.86}, {"atom": "Hf47", "bonds_angstrom": {"O199": 2.003, "O134": 2.014, "O130": 2.053, "O190": 2.101, "O101": 2.121, "O120": 2.13}, "iao_charge": 1.6, "iao_charge_in_the_clean_stack": 1.56}, {"atom": "O147", "bonds_angstrom": {"Si187": 1.623, "Hf43": 2.057, "Hf49": 2.218}, "bond_angles_degrees": [105.9, 109.6, 143.7], "iao_charge": -0.85, "iao_charge_in_the_clean_stack": -0.86}, {"atom": "Hf49", "bonds_angstrom": {"O137": 1.945, "O229": 2.013, "O126": 2.055, "O147": 2.218, "O250": 2.323, "O115": 2.393, "O132": 2.636, "O106": 2.697}, "iao_charge": 1.59, "iao_charge_in_the_clean_stack": 1.63}, {"atom": "Si187", "bonds_angstrom": {"O199": 1.563, "O147": 1.623, "O132": 1.665, "O205": 1.665}, "bond_angles_degrees": [96.0, 108.2, 108.2, 112.3, 112.4, 119.2], "iao_charge": 1.77, "iao_charge_in_the_clean_stack": 1.74}, {"atom": "O239", "bonds_angstrom": {"O262": 1.456, "Si165": 1.676}, "bond_angles_degrees": [109.6], "iao_charge": -0.5, "iao_charge_in_the_clean_stack": -0.9}], "new_bonds_angstrom": {"Hf49–O147": 2.22, "Hf49–O250": 2.32, "O132–Si187": 1.66, "O205–O262": 1.4, "O239–O262": 1.46}, "broken_bonds_angstrom": {"Hf43–O205": 4.26, "Hf47–O147": 3.71, "Hf49–O205": 4.13, "Si187–O239": 2.84}, "largest_move_of_a_host_atom_angstrom": {"within 5 Å": 2.37, "beyond": 0.54}, "localised_orbitals": [{"eV": -0.05, "spin": "both", "filling": 1.0, "share_on_the_near_atoms": 0.97, "largest_shares": {"O262": 0.47, "O205": 0.23, "O239": 0.2}}], "included_correction_for_periodic_images_eV": 0.09, "near_atoms_angstrom": {"O205": [0.69, 0.34, 1.06], "Si187": [1.05, 1.04, -0.41], "O147": [-0.03, 0.5, -1.49], "O262": [1.56, -0.72, 1.31], "O239": [1.43, -1.7, 0.24], "O138": [-2.21, -0.14, 1.06], "O196": [-1.71, -1.62, -1.33], "O199": [2.52, 0.66, -0.78], "O132": [0.74, 2.66, -0.64], "Si159": [-2.45, -1.44, 0.17], "O229": [-1.9, 2.21, -0.01], "Hf43": [-0.43, -1.02, -2.81], "Hf49": [-1.47, 2.12, -1.98], "Si176": [-2.81, 1.37, 1.0], "O237": [-1.81, -2.7, 0.95], "O137": [-2.89, 0.8, -1.99], "Si165": [2.92, -2.36, -0.12], "O115": [-0.96, 0.71, -3.85], "O130": [2.28, 1.51, -3.23], "Hf47": [3.54, 0.12, -2.42], "O190": [3.75, -1.67, -1.34], "O128": [-0.04, -3.05, -3.09], "O94": [1.11, -0.81, -4.19], "O250": [-1.14, 4.33, -1.33], "O105": [-2.04, -1.63, -3.93], "O106": [0.33, 2.98, -3.8], "O126": [-2.62, 3.36, -3.14], "O134": [5.16, 0.67, -1.34], "O120": [3.66, -1.48, -3.81], "O101": [4.85, 0.7, -3.98]}}, "change of HSE06's formation energy in a cell of twice the area, eV": 0.12, "higher_forms_without_the_electronic_search": {"HSE06": [{"eV_higher": 0.62, "net_spin_moment_mu_B": 0, "new_bonds_angstrom": {"Hf49–O147": 2.48, "Hf49–O250": 2.58, "O205–O262": 1.25}, "broken_bonds_angstrom": {"Hf43–O205": 4.53, "Hf47–O147": 3.71, "Hf49–O205": 4.04}}], "r²SCAN": [{"eV_higher": 0.11, "net_spin_moment_mu_B": 0, "new_bonds_angstrom": {"Hf49–O147": 2.42, "Hf49–O250": 2.57, "O205–O262": 1.28}, "broken_bonds_angstrom": {"Hf43–O205": 4.56, "Hf47–O147": 3.73, "Hf49–O205": 4.06}}]}}, {"charge": "+1", "formation_energy_eV": {"HSE06": -0.84, "HISS": -1.39, "r²SCAN": -0.08}, "in_HSE06": {"net_spin_moment_mu_B": 1, "atoms": [{"atom": "O262", "bonds_angstrom": {"O205": 1.322}, "iao_charge": -0.16}, {"atom": "O205", "bonds_angstrom": {"O262": 1.322, "Si187": 1.686}, "bond_angles_degrees": [106.6], "iao_charge": -0.32, "iao_charge_in_the_clean_stack": -0.86}, {"atom": "Hf43", "bonds_angstrom": {"O147": 2.048, "O105": 2.059, "O196": 2.061, "O128": 2.08, "O115": 2.085, "O94": 2.086}, "iao_charge": 1.53, "iao_charge_in_the_clean_stack": 1.52}, {"atom": "Hf47", "bonds_angstrom": {"O134": 2.012, "O199": 2.026, "O130": 2.039, "O190": 2.098, "O101": 2.124, "O120": 2.156}, "iao_charge": 1.6, "iao_charge_in_the_clean_stack": 1.56}, {"atom": "O147", "bonds_angstrom": {"Si187": 1.621, "Hf43": 2.048, "Hf49": 2.346}, "bond_angles_degrees": [102.0, 121.9, 135.3], "iao_charge": -0.84, "iao_charge_in_the_clean_stack": -0.86}, {"atom": "Hf49", "bonds_angstrom": {"O137": 1.99, "O229": 2.003, "O126": 2.077, "O132": 2.194, "O115": 2.344, "O147": 2.346, "O250": 2.605, "O106": 2.719}, "iao_charge": 1.62, "iao_charge_in_the_clean_stack": 1.63}], "new_bonds_angstrom": {"Hf49–O147": 2.35, "Hf49–O250": 2.6, "O205–O262": 1.32}, "broken_bonds_angstrom": {"Hf43–O205": 4.5, "Hf47–O147": 3.73, "Hf49–O205": 4.05}, "largest_move_of_a_host_atom_angstrom": {"within 5 Å": 2.44, "beyond": 0.35}, "hirshfeld_spins": {"O262": 0.69, "O205": 0.27}, "hyperfine_couplings_MHz": [{"atom": "O262", "isotope": "O-17", "isotropic": -53.8, "principal_values": [-303.7, 70.4, 72.0]}, {"atom": "O205", "isotope": "O-17", "isotropic": -28.2, "principal_values": [-131.5, 21.4, 25.5]}, {"atom": "Si187", "isotope": "Si-29", "isotropic": 11.6, "principal_values": [10.7, 11.0, 13.2]}, {"atom": "O218", "isotope": "O-17", "isotropic": -5.4, "principal_values": [-10.5, -2.9, -2.9]}], "localised_orbitals": [{"eV": -0.26, "spin": "up", "filling": 1.0, "share_on_the_near_atoms": 0.85, "largest_shares": {"O262": 0.38, "O205": 0.35, "O218": 0.06}}, {"eV": 0.14, "spin": "up", "filling": 1.0, "share_on_the_near_atoms": 0.96, "largest_shares": {"O262": 0.62, "O205": 0.26}}, {"eV": 0.62, "spin": "down", "filling": 1.0, "share_on_the_near_atoms": 0.97, "largest_shares": {"O262": 0.66, "O205": 0.25}}, {"eV": 4.41, "spin": "down", "filling": 0.0, "share_on_the_near_atoms": 0.98, "largest_shares": {"O262": 0.66, "O205": 0.26}}], "included_correction_for_periodic_images_eV": -0.02, "near_atoms_angstrom": {"Si187": [1.17, 0.06, -0.24], "O147": [-0.01, 0.3, -1.33], "O205": [0.61, 0.62, 1.25], "O239": [1.4, -1.58, -0.2], "O138": [-2.17, -0.08, 0.97], "O262": [1.35, 0.03, 2.17], "O199": [2.56, 0.65, -0.7], "O196": [-1.76, -1.68, -1.34], "Si159": [-2.49, -1.4, 0.15], "Hf43": [-0.42, -1.07, -2.79], "O229": [-1.94, 2.33, -0.05], "O132": [0.51, 2.82, -1.07], "Hf49": [-1.36, 2.11, -1.96], "Si176": [-2.78, 1.43, 0.96], "O237": [-1.87, -2.65, 0.97], "O137": [-2.84, 0.78, -1.96], "O115": [-0.91, 0.7, -3.78], "O130": [2.26, 1.47, -3.2], "Hf47": [3.57, 0.14, -2.38], "O190": [3.84, -1.66, -1.34], "O128": [-0.06, -3.1, -3.12], "O94": [1.09, -0.86, -4.21], "O105": [-2.04, -1.64, -3.93], "O106": [0.36, 2.96, -3.89], "O250": [-1.22, 4.63, -1.31], "O126": [-2.55, 3.35, -3.13], "O134": [5.18, 0.69, -1.31], "O120": [3.65, -1.48, -3.8], "O101": [4.86, 0.71, -3.97]}}, "change of HSE06's formation energy in a cell of twice the area, eV": 0.07, "higher_forms_without_the_electronic_search": {"HSE06": [{"eV_higher": 0.06, "net_spin_moment_mu_B": 1, "new_bonds_angstrom": {"Hf43–O239": 2.23, "Hf48–O239": 2.47, "Hf49–O147": 2.22, "Hf49–O250": 2.41, "O132–Si187": 1.68, "O205–O262": 1.33}, "broken_bonds_angstrom": {"Hf43–O205": 4.64, "Hf47–O147": 3.79, "Hf49–O205": 4.03, "Si187–O239": 3.32}}], "r²SCAN": [{"eV_higher": 0.39, "net_spin_moment_mu_B": 1, "new_bonds_angstrom": {"Hf49–O106": 2.42, "Hf49–O250": 2.56, "Si187–O262": 1.65, "O205–O262": 1.47}, "broken_bonds_angstrom": {"Si187–O205": 2.29}}, {"eV_higher": 0.5, "net_spin_moment_mu_B": 1, "new_bonds_angstrom": {"Hf49–O250": 2.49, "Si187–O262": 1.72, "O205–O262": 1.33}, "broken_bonds_angstrom": {"Si187–O205": 2.4}}, {"eV_higher": 0.98, "net_spin_moment_mu_B": 1, "new_bonds_angstrom": {"Si165–O262": 1.83, "O239–O262": 1.33}, "broken_bonds_angstrom": {"Si165–O239": 2.88}}, {"eV_higher": 1.18, "net_spin_moment_mu_B": 1, "new_bonds_angstrom": {"Hf48–O262": 2.34, "O145–O262": 1.33}}, {"eV_higher": 1.33, "net_spin_moment_mu_B": 1, "new_bonds_angstrom": {"Si154–O250": 1.79, "O237–O262": 1.33}, "broken_bonds_angstrom": {"Si154–O237": 2.19}}, {"eV_higher": 2.05, "net_spin_moment_mu_B": 1, "new_bonds_angstrom": {"Si154–O262": 1.73, "Si159–O262": 1.85, "O237–O262": 1.49}, "broken_bonds_angstrom": {"Si154–O237": 2.54}}]}}, {"charge": "0", "formation_energy_eV": {"HSE06": 0.95, "HISS": 0.92, "r²SCAN": 0.83}, "in_HSE06": {"net_spin_moment_mu_B": 0, "atoms": [{"atom": "O262", "bonds_angstrom": {"O205": 1.44, "Si187": 1.645}, "bond_angles_degrees": [95.3], "iao_charge": -0.45}, {"atom": "Si187", "bonds_angstrom": {"O199": 1.575, "O239": 1.62, "O262": 1.645, "O147": 1.658}, "bond_angles_degrees": [102.0, 102.1, 108.5, 113.6, 113.8, 115.1], "iao_charge": 1.76, "iao_charge_in_the_clean_stack": 1.74}, {"atom": "O205", "bonds_angstrom": {"O262": 1.44, "Hf43": 2.11, "Hf49": 2.154}, "bond_angles_degrees": [113.2, 114.1, 125.3], "iao_charge": -0.4, "iao_charge_in_the_clean_stack": -0.86}], "new_bonds_angstrom": {"Si187–O262": 1.64, "O205–O262": 1.44}, "broken_bonds_angstrom": {"Si187–O205": 2.28}, "largest_move_of_a_host_atom_angstrom": {"within 5 Å": 0.47, "beyond": 0.4}, "localised_orbitals": [{"eV": 0.25, "spin": "both", "filling": 1.0, "share_on_the_near_atoms": 0.86, "largest_shares": {"O205": 0.31, "O262": 0.27, "O199": 0.05}}], "included_correction_for_periodic_images_eV": 0.0, "near_atoms_angstrom": {"O262": [0.0, 0.0, 0.0], "O205": [-0.27, 0.48, -1.33], "Si187": [1.52, -0.53, -0.34], "O138": [-2.36, -0.05, 1.08], "O147": [1.5, -1.27, -1.82], "O199": [2.59, 0.61, -0.54], "O196": [-1.75, -1.59, -1.36], "O239": [2.02, -1.73, 0.63], "Si159": [-2.49, -1.33, 0.14], "Hf43": [-0.31, -1.05, -2.78], "O132": [0.45, 2.92, -1.08], "O229": [-2.06, 2.39, 0.08], "Hf49": [-1.5, 2.18, -1.81], "O237": [-1.85, -2.57, 0.96], "Si176": [-2.93, 1.46, 1.05], "O137": [-2.98, 0.87, -1.88], "O115": [-0.9, 0.74, -3.72]}}, "change of HSE06's formation energy in a cell of twice the area, eV": -0.02, "higher_forms_without_the_electronic_search": {"r²SCAN": [{"eV_higher": 0.25, "net_spin_moment_mu_B": 0, "new_bonds_angstrom": {"Si187–O262": 1.65, "O239–O262": 1.46}, "broken_bonds_angstrom": {"Si187–O239": 2.44}}, {"eV_higher": 0.48, "net_spin_moment_mu_B": 0, "new_bonds_angstrom": {"Si165–O262": 1.67, "O239–O262": 1.47}, "broken_bonds_angstrom": {"Si165–O239": 2.68}}, {"eV_higher": 0.74, "net_spin_moment_mu_B": 0, "new_bonds_angstrom": {"Hf43–O262": 2.17, "Hf49–O250": 2.4, "O115–O205": 1.45, "Si187–O262": 1.58}, "broken_bonds_angstrom": {"Hf43–O115": 2.96, "Si187–O205": 3.39}}, {"eV_higher": 0.97, "net_spin_moment_mu_B": 2, "new_bonds_angstrom": {"Hf48–O147": 2.21, "Si187–O262": 1.64}, "broken_bonds_angstrom": {"Hf47–O147": 3.17, "Hf48–O118": 2.94}}, {"eV_higher": 1.02, "net_spin_moment_mu_B": 0, "new_bonds_angstrom": {"Hf48–O262": 2.09, "O145–O262": 1.46}}, {"eV_higher": 1.2, "net_spin_moment_mu_B": 0, "new_bonds_angstrom": {"Hf43–O239": 2.49, "Hf49–O147": 2.19, "Si187–O262": 1.65, "O205–O262": 1.57}, "broken_bonds_angstrom": {"Hf43–O205": 4.55, "Hf47–O147": 3.76, "Hf49–O205": 3.78}}, {"eV_higher": 1.56, "net_spin_moment_mu_B": 0, "new_bonds_angstrom": {"Si154–O262": 1.69, "O237–O262": 1.53}}, {"eV_higher": 1.74, "net_spin_moment_mu_B": 0, "new_bonds_angstrom": {"Hf49–O250": 2.49, "Si159–O262": 1.78, "O205–O262": 1.48}}]}}, {"charge": "−1", "formation_energy_eV": {"HSE06": 3.68, "HISS": 4.19, "r²SCAN": 2.66}, "in_HSE06": {"net_spin_moment_mu_B": 1, "atoms": [{"atom": "O262", "bonds_angstrom": {"Si187": 1.647}, "iao_charge": -0.5}, {"atom": "Hf47", "bonds_angstrom": {"O199": 1.944, "O134": 2.023, "O130": 2.08, "O190": 2.108, "O120": 2.157, "O101": 2.201}, "iao_charge": 1.59, "iao_charge_in_the_clean_stack": 1.56}, {"atom": "O147", "bonds_angstrom": {"Si187": 1.744, "Hf43": 2.064, "Hf48": 2.18}, "bond_angles_degrees": [101.5, 104.3, 141.2], "iao_charge": -0.83, "iao_charge_in_the_clean_stack": -0.86}, {"atom": "Hf48", "bonds_angstrom": {"O145": 1.97, "O128": 2.026, "O197": 2.068, "O241": 2.116, "O147": 2.18, "O107": 2.407}, "iao_charge": 1.66, "iao_charge_in_the_clean_stack": 1.65}, {"atom": "O118", "bonds_angstrom": {"Hf42": 2.075, "Hf37": 2.08, "Hf33": 2.122}, "bond_angles_degrees": [107.5, 108.1, 109.7], "iao_charge": -0.78, "iao_charge_in_the_clean_stack": -0.81}], "new_bonds_angstrom": {"Hf48–O147": 2.18, "Si187–O262": 1.65}, "broken_bonds_angstrom": {"Hf47–O147": 3.09, "Hf48–O118": 3.07}, "largest_move_of_a_host_atom_angstrom": {"within 5 Å": 0.93, "beyond": 0.34}, "hirshfeld_spins": {"O262": 0.86}, "hyperfine_couplings_MHz": [{"atom": "O262", "isotope": "O-17", "isotropic": -41.9, "principal_values": [-322.3, 96.6, 100.1]}, {"atom": "O239", "isotope": "O-17", "isotropic": -51.9, "principal_values": [-64.6, -45.7, -45.5]}, {"atom": "Si187", "isotope": "Si-29", "isotropic": 46.4, "principal_values": [44.0, 47.2, 48.0]}, {"atom": "O205", "isotope": "O-17", "isotropic": -20.9, "principal_values": [-36.6, -13.1, -13.0]}], "localised_orbitals": [{"eV": 0.55, "spin": "down", "filling": 1.0, "share_on_the_near_atoms": 0.85, "largest_shares": {"O262": 0.51}}, {"eV": 0.76, "spin": "up", "filling": 1.0, "share_on_the_near_atoms": 0.75, "largest_shares": {"O199": 0.5, "O239": 0.13, "O130": 0.1, "O205": 0.09}}, {"eV": 0.77, "spin": "down", "filling": 1.0, "share_on_the_near_atoms": 0.76, "largest_shares": {"O199": 0.48, "O239": 0.15, "O130": 0.1, "O205": 0.08}}, {"eV": 4.81, "spin": "down", "filling": 0.0, "share_on_the_near_atoms": 0.98, "largest_shares": {"O262": 0.82}}], "included_correction_for_periodic_images_eV": 0.04, "near_atoms_angstrom": {"O262": [0.22, -0.28, 0.97], "Si187": [1.2, -0.5, -0.34], "O205": [-0.06, 0.37, -1.37], "O138": [-2.33, 0.03, 0.98], "O199": [2.39, 0.5, -0.78], "O147": [1.14, -1.75, -1.55], "O239": [2.14, -1.57, 0.65], "O196": [-1.82, -1.64, -1.3], "Si159": [-2.61, -1.29, 0.14], "Hf43": [-0.41, -1.09, -2.75], "Hf49": [-1.3, 1.98, -1.93], "O229": [-1.98, 2.41, -0.08], "O132": [0.44, 3.09, -1.14], "Si176": [-2.86, 1.55, 0.93], "O237": [-2.14, -2.53, 1.08], "O137": [-2.91, 0.8, -1.93], "O145": [-0.31, -3.9, -0.36], "O115": [-0.95, 0.67, -3.8], "Hf47": [3.48, 0.1, -2.34], "O130": [2.27, 1.53, -3.26], "Hf48": [1.08, -3.93, -1.75], "O128": [-0.25, -3.25, -3.11], "O190": [4.06, -1.63, -1.3], "Hf42": [1.93, 3.53, -2.59], "O241": [2.99, -3.71, -0.86], "O134": [5.09, 0.77, -1.32], "O120": [3.59, -1.49, -3.78], "O197": [1.3, 5.38, -1.22], "O107": [2.46, -3.75, -3.72], "O101": [4.83, 0.68, -3.98], "O118": [1.46, 5.14, -3.82], "Hf33": [0.05, 4.45, -5.25], "Hf37": [3.1, -5.53, -4.84]}}, "change of HSE06's formation energy in a cell of twice the area, eV": 0.05, "higher_forms_without_the_electronic_search": {"HSE06": [{"eV_higher": 0.16, "net_spin_moment_mu_B": 1, "new_bonds_angstrom": {"Hf48–O262": 2.06, "Hf49–O250": 2.56, "Si165–O262": 1.61}, "broken_bonds_angstrom": {"Si165–O241": 2.9}}], "r²SCAN": [{"eV_higher": 0.04, "net_spin_moment_mu_B": 1, "new_bonds_angstrom": {"Hf48–O262": 2.07, "Hf49–O250": 2.57, "Si165–O262": 1.61}, "broken_bonds_angstrom": {"Si165–O241": 2.91}}, {"eV_higher": 0.09, "net_spin_moment_mu_B": 1, "new_bonds_angstrom": {"Si187–O262": 1.67}}, {"eV_higher": 0.67, "net_spin_moment_mu_B": 1, "new_bonds_angstrom": {"Hf48–O147": 2.26, "Hf49–O250": 2.27, "O135–Si154": 1.79, "O135–Si169": 1.77, "Si159–O262": 1.63, "Si187–O262": 1.6}, "broken_bonds_angstrom": {"Hf47–O147": 3.08, "Hf48–O118": 2.88, "O135–Si159": 2.88, "Si187–O205": 2.72}}, {"eV_higher": 0.8, "net_spin_moment_mu_B": 1, "new_bonds_angstrom": {"Hf48–O147": 2.21, "Si159–O262": 1.75, "Si187–O262": 1.59}, "broken_bonds_angstrom": {"Hf47–O147": 3.07}}]}}, {"charge": "−2", "formation_energy_eV": {"HSE06": 5.93, "HISS": 7.13, "r²SCAN": 4.16}, "in_HSE06": {"net_spin_moment_mu_B": 0, "atoms": [{"atom": "O262", "bonds_angstrom": {"Si165": 1.603, "Hf48": 1.991}, "bond_angles_degrees": [129.4], "iao_charge": -0.85}, {"atom": "Hf42", "bonds_angstrom": {"O243": 1.946, "O132": 2.131, "O106": 2.189, "O199": 2.212, "O197": 2.214, "O118": 2.22, "O130": 2.28}, "iao_charge": 1.6, "iao_charge_in_the_clean_stack": 1.59}, {"atom": "O98", "bonds_angstrom": {"Hf31": 1.998, "Hf37": 2.044, "Hf46": 2.218}, "bond_angles_degrees": [102.6, 110.5, 138.9], "iao_charge": -0.75, "iao_charge_in_the_clean_stack": -0.8}, {"atom": "Hf48", "bonds_angstrom": {"O241": 1.946, "O262": 1.991, "O197": 2.02, "O128": 2.127, "O145": 2.242, "O107": 2.53}, "iao_charge": 1.61, "iao_charge_in_the_clean_stack": 1.65}, {"atom": "O118", "bonds_angstrom": {"Hf37": 2.084, "Hf33": 2.105, "Hf42": 2.22}, "bond_angles_degrees": [106.8, 107.0, 120.4], "iao_charge": -0.81, "iao_charge_in_the_clean_stack": -0.81}, {"atom": "Hf49", "bonds_angstrom": {"O229": 1.973, "O137": 1.998, "O126": 2.109, "O132": 2.14, "O205": 2.167, "O250": 2.299}, "iao_charge": 1.6, "iao_charge_in_the_clean_stack": 1.63}, {"atom": "O115", "bonds_angstrom": {"Hf43": 2.023, "Hf34": 2.122, "Hf38": 2.178}, "bond_angles_degrees": [104.3, 104.8, 106.2], "iao_charge": -0.77, "iao_charge_in_the_clean_stack": -0.8}, {"atom": "Si165", "bonds_angstrom": {"O262": 1.603, "O213": 1.629, "O190": 1.644, "O239": 1.673}, "bond_angles_degrees": [103.0, 104.2, 108.2, 112.0, 112.7, 116.7], "iao_charge": 1.77, "iao_charge_in_the_clean_stack": 1.79}], "new_bonds_angstrom": {"Hf31–O130": 2.47, "Hf35–O121": 2.62, "Hf42–O199": 2.21, "Hf48–O262": 1.99, "Hf49–O250": 2.3, "O145–Si175": 1.99, "Si165–O262": 1.6}, "broken_bonds_angstrom": {"Hf42–O98": 2.91, "Hf48–O118": 2.95, "Hf49–O115": 2.91, "Si165–O241": 2.95}, "largest_move_of_a_host_atom_angstrom": {"within 5 Å": 1.14, "beyond": 0.59}, "included_correction_for_periodic_images_eV": -0.05, "near_atoms_angstrom": {"O205": [-0.26, 0.65, -1.08], "Si187": [1.31, 0.46, -0.77], "O239": [1.92, -0.36, 0.49], "O138": [-2.28, -0.03, 1.1], "O196": [-1.68, -1.56, -1.32], "O147": [1.58, -0.58, -2.05], "Si159": [-2.44, -1.32, 0.15], "Hf43": [-0.3, -0.98, -2.75], "O199": [2.38, 1.58, -1.17], "O262": [1.49, -2.78, -0.27], "Hf49": [-1.51, 2.35, -1.57], "Si165": [2.7, -1.79, 0.07], "O237": [-1.79, -2.57, 0.97], "O132": [0.35, 3.15, -0.87], "O229": [-2.19, 2.48, 0.28], "Si176": [-3.01, 1.42, 1.13], "O137": [-2.89, 0.92, -1.78], "O115": [-0.84, 0.63, -3.83], "O190": [3.72, -1.6, -1.2], "O128": [0.0, -3.07, -3.01], "O213": [3.59, -2.15, 1.39], "Hf42": [1.9, 3.41, -2.32], "O145": [-0.42, -4.6, -0.41], "Hf48": [1.33, -4.12, -1.73], "O130": [2.61, 1.69, -3.62], "O106": [0.38, 2.88, -3.8], "O250": [-1.49, 4.61, -1.18], "Hf38": [0.96, 1.2, -4.91], "O126": [-2.53, 3.36, -3.11], "O197": [1.29, 5.23, -1.2], "O241": [3.25, -4.26, -1.44], "O243": [3.67, 3.94, -1.72], "Hf34": [-2.17, -0.08, -5.33], "O107": [2.59, -3.77, -3.89], "O118": [1.62, 5.06, -3.78], "Hf33": [0.17, 4.43, -5.16], "O98": [3.9, 3.9, -4.38], "Hf31": [4.38, 2.18, -5.28], "Hf46": [5.27, 4.31, -2.69], "Hf37": [3.19, -5.53, -4.88]}}, "higher_forms_without_the_electronic_search": {"r²SCAN": [{"eV_higher": 0.4, "net_spin_moment_mu_B": 0, "new_bonds_angstrom": {"Hf48–O147": 2.21, "Hf49–O250": 2.37, "O135–Si154": 1.78, "O135–Si169": 1.76, "Si159–O262": 1.62, "Si187–O262": 1.6}, "broken_bonds_angstrom": {"Hf47–O147": 3.03, "Hf48–O118": 3.05, "O135–Si159": 2.94, "Si187–O205": 2.48}}, {"eV_higher": 0.55, "net_spin_moment_mu_B": 0, "new_bonds_angstrom": {"Hf48–O147": 2.23, "Si159–O262": 1.76, "Si187–O262": 1.58}, "broken_bonds_angstrom": {"Hf47–O147": 2.9, "Si187–O205": 2.37}}, {"eV_higher": 1.09, "net_spin_moment_mu_B": 0, "new_bonds_angstrom": {"Hf31–O130": 2.41, "Hf42–O199": 2.17, "Hf48–O262": 1.99, "Hf49–O250": 2.34, "O145–Si175": 2.1, "Si165–O262": 1.61}, "broken_bonds_angstrom": {"Hf42–O98": 2.91, "Hf48–O118": 2.97, "Hf49–O115": 2.89, "Si165–O239": 3.22}}]}}], "to_add_to_HSE06's_formation_energies_eV": {"with O from amorphous SiO₂ that is in equilibrium with the element Si": 4.29}, "agreement_of_the_functionals": {"formation_energies_of_one_sign": "4 of 5"}, "run_times": ["r²SCAN relaxation in our DFT code (261 atoms): 95 s on 16 vCPUs (AMD EPYC).", "search of the defect's forms with the learned potential PET-MAD, 2 runs (262 atoms): 305 to 478 s each on 16 vCPUs (AMD EPYC, Intel Xeon).", "r²SCAN single point with a search for lower states in our DFT code (261 atoms): 261 s on 16 vCPUs (AMD EPYC).", "r²SCAN rough single points on the proposed forms in our DFT code, 8 runs (262 atoms): 226 to 298 s each on 16 vCPUs (AMD EPYC 9755, Intel Xeon 6975P-C).", "r²SCAN relaxation in our DFT code, 53 runs (261 to 262 atoms): 13 to 63 s each on one H100.", "relaxations with a learned potential, and not DFT, 9 runs (262 atoms): 11 to 24 s each on one shared H100.", "r²SCAN single point with a search for lower states in our DFT code, 7 runs (262 atoms): 17 to 26 s each on one H100.", "HSE06 relaxation in our DFT code (261 atoms): 481 s on 32 vCPUs (AMD EPYC).", "HSE06 single point with a search for lower states in our DFT code (261 atoms): 63 s on one H200.", "HSE06 relaxation in our DFT code, 14 runs (262 to 523 atoms): 21 to 147 s each on one H100.", "HSE06 single point with a search for lower states in our DFT code, 11 runs (262 atoms): 59 to 299 s each on one H100.", "HISS single point with a search for lower states in our DFT code, 5 runs (262 atoms): 76 to 94 s each on one H100.", "HISS single point with a search for lower states in our DFT code (261 atoms): 75 s on one H200.", "TASK single point with a search for lower states in our DFT code, 5 runs (262 atoms): 18 to 19 s each on one H100.", "TASK single point with a search for lower states in our DFT code (261 atoms): 414 s on 16 vCPUs (AMD EPYC).", "HSE06 relaxation in our DFT code (522 atoms): 42 s on one H200."]}